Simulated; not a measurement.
{"series": "Films of Al3Sc (L12) with diffuse faces", "what_changes": "the face and the current's direction", "about": "These values are gathered from the members' own records, and the series may have further members that aren't given here. A pair of members is compared in the methods that have both. The methods disagree on it if two put it in opposite orders, each by more than any stated margin, and it's otherwise too close to tell if one is within that margin. Signs are counted likewise. A percentage is null where the mean size is within the margin. Agreement between methods doesn't show that they're right.", "quantities": [{"quantity": "the resistivity at 10 nm and 295 K, in µΩ cm", "methods_and_checks": ["Plane-wave PAW DFT, on perfect crystals, each at its functional's own 0 K lattice. Each film or square line is a flawless single crystal at 295 K, with the bulk's bands, and with walls that are assumed to scatter every electron diffusely. Grain boundaries, liners, surface states and confinement are left out, so the narrowest widths only show that model's limit. It's solved in the relaxation-time approximation, in which each state takes the transport time of the nearest patch of the Fermi surface in the bulk's full Boltzmann solution for scattering by phonons. A mean is over 192 evenly spread orientations, as for long grains in series. This model passed its lab check on elemental metals' films. With diffuse faces the main method differed from 16 measured rises in resistivity of thin single-crystal films, of 6 elemental metals and nearly all from one laboratory, by 39% on average (12 too low), where our limit for passing is 50%, and gave about half of the one magnet's. It differed from 12 less certain values by a factor of 1.5 on average. An earlier study of this model missed a stricter limit on more films. Lines are unchecked. No compound has a firm check. The indices count a conventional cell whose a, b and c are 4.09, 4.09 and 4.09 Å."], "members": [{"member": "(001), with the current along [100]", "r²SCAN": 12.9, "PBEsol": 12.8, "RPBE": 14.2}, {"member": "(001), with the current at right angles to [100]", "r²SCAN": 12.9, "PBEsol": 12.8, "RPBE": 14.2}, {"member": "(110), with the current along [001]", "r²SCAN": 14.1, "PBEsol": 14.2, "RPBE": 15.4}, {"member": "(110), with the current at right angles to [001]", "r²SCAN": 11.3, "PBEsol": 11.3, "RPBE": 12.5}, {"member": "(111), with the current along [10-1]", "r²SCAN": 10.8, "PBEsol": 10.8, "RPBE": 12.1}, {"member": "(111), with the current at right angles to [10-1]", "r²SCAN": 10.8, "PBEsol": 10.8, "RPBE": 12.1}], "agreement": {"margin": 0.1, "all methods": {"on_each_member's_sign": {"agree": 6, "disagree": 0}, "on_each_pair's_order": {"agree": 13, "disagree": 0, "too_close_to_tell": 2}}, "PBEsol against r²SCAN": {"on_each_member's_sign": {"agree": 6, "disagree": 0}, "on_each_pair's_order": {"agree": 13, "disagree": 0, "too_close_to_tell": 2}, "mean_difference": -0.0167, "mean_absolute_difference_as_percent_of_the_mean_size": 0.4, "mean_absolute_difference_in_changes_between_members_as_percent_of_their_mean_size": 5.3}, "RPBE against r²SCAN": {"on_each_member's_sign": {"agree": 6, "disagree": 0}, "on_each_pair's_order": {"agree": 13, "disagree": 0, "too_close_to_tell": 2}, "mean_difference": 1.28, "mean_absolute_difference_as_percent_of_the_mean_size": 10.6, "mean_absolute_difference_in_changes_between_members_as_percent_of_their_mean_size": 2.0}}}]}